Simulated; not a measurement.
{"formula": "MgCd4Te5", "space_group": "I-4m2", "property": "lattice thermal conductivity", "of": {"temperature_K": 600}, "method": {"name": "the phonons' Boltzmann equation with three-phonon, four-phonon and isotope scattering, and wave-like tunnelling between branches, on forces from r²SCAN+rVV10", "program": "The DFT code, phono3py 4.13 and FourPhonon 1.3, with our own scripts for the force constants", "known_error": "In our tests near 300 K, some in PBEsol, crystals that were too anharmonic for this method or had imaginary modes came out at 0.3 to 4 times the measured value."}, "notes": ["Mg and Cd are ordered here on sites with like surroundings, over which a real sample may mix them at random. The conductivity is the ordered model's. Scattering by disorder is left out, so the disordered alloy's may be several times lower, above all where it mixes unlike masses.", "An element's sites are numbered in the order in which the structure lists them.", "Wavevectors q are in the reciprocal axes of the conventional cell.", "The values leave out spin–orbit coupling.", "The remaining notes are on the crystal's structure and ground state.", "The gap in r²SCAN+rVV10 is typically 20 to 30% too narrow, by our tests.", "With spin–orbit coupling a gap in r²SCAN+rVV10 is usually too narrow, so it needn't be nearer the real one than the gap without."], "caution": "Some of these results are doubtful; see the notes after them.", "values": {"conductivity_W_per_m_K": null}, "structure": {"cell": {"a": 4.602, "c": 32.477}, "sites": [["Mg", "2a", 0, 0, 0], ["Cd", "4e", 0, 0, 0.1997], ["Cd", "4e", 0, 0, 0.4009], ["Te", "2c", 0, 0.5, 0.25], ["Te", "4f", 0, 0.5, 0.0484], ["Te", "4f", 0, 0.5, 0.6494]], "relaxed_in": "r²SCAN+rVV10", "starting_structure": "a calculated one, made by putting other elements into a structure from the Materials Project or the Crystallography Open Database and relaxing it with the learned potential PET-OMat"}, "ground_state": {"method": "r²SCAN+rVV10", "program": "dft", "energy_above_hull_meV_per_atom": 1, "magnetic_order": "none"}, "notes_on_the_results": {"notes": ["The conductivity isn't settled, since in displacements as large as thermal motion's at 600 K the cubic forces are 33.8% of the harmonic ones, and we trust force constants of the lattice at rest only up to 30%. Its phonons' widths are on average 5.8% of their frequencies. The fitted force constants give no imaginary phonon.", "The solution itself came to 1.41 W/(m K), as a mean over directions. That and the figures below may be far off, and count as no values. In our tests, crystals that were too anharmonic mostly came out at 0.4 to 0.9 times their measured conductivities, but CuI at 4 times. The force constants were fitted to the forces in 128 randomly displaced supercells, with Born charges found by perturbation theory with r²SCAN.", "By direction, the solution came to 1.47 W/(m K) in the plane of a and b, and 1.28 along c.", "The heat capacity is 1.19 MJ/(m³ K). In displacements as large as classical thermal motion's, the cubic forces are 34% of the harmonic ones. The strongest bonds set that figure, which says little of a loosely held atom. Over all the modes, most of which carry little heat, the phonons' widths are on average 5.8% of their frequencies, and would be 2.9% without four-phonon scattering. Four-phonon collisions make 42% of the scattering of those that carry the heat.", "Half of the heat is carried by phonons below 23 cm⁻¹, and nine tenths below 69, in a spectrum that reaches 280 and whose widest gap runs from 166 to 231. Half is carried by free paths of over 41 nm, in modes that hold 0.70% of the heat capacity. Half is carried by phonons that are faster than 1.5 km/s, and half by those that live longer than 25 ps. These medians follow whichever modes still carry the heat, so more scattering can raise them.", "By frequency, in steps of 10 cm⁻¹ from zero, the shares of the heat are 13, 28, 27, 10, 5, 5, 3, 2, 2 and 2%, with 3% above 100. By branch, counted from the lowest at each wavevector, the first 6 carry 22, 25, 18, 7, 3 and 2%, and the other 24 together 23%.", "These are the 8 modes with the largest shares of the heat on this mesh of 1,014 wavevectors, each with its number of equivalent wavevectors, its frequency, speed and lifetime, and their joint share: branch 2 at q = (1/13, 0, 1/3), ×8, 9 cm⁻¹, 1.6 km/s, 130 ps, 4.0%; branch 3 at q = (1/13, 0, 1/3), ×8, 24 cm⁻¹, 3.3 km/s, 25 ps, 3.5%; branch 2 at q = (1/13, 0, 0), ×4, 11 cm⁻¹, 1.9 km/s, 98 ps, 3.0%; branch 3 at q = (1/13, 0, 0), ×4, 19 cm⁻¹, 3.3 km/s, 34 ps, 3.0%; branch 1 at q = (1/13, 0, 1/3), ×8, 9 cm⁻¹, 1.4 km/s, 110 ps, 2.8%; branch 3 at q = (0, 0, 1/3), ×2, 11 cm⁻¹, 3.1 km/s, 140 ps, 2.7%; branch 1 at q = (0, 0, 1/3), ×2, 6 cm⁻¹, 1.8 km/s, 400 ps, 2.6%; branch 2 at q = (0, 0, 1/3), ×2, 6 cm⁻¹, 1.8 km/s, 400 ps, 2.6%. The modes nearest Γ also stand for the longer waves that the mesh misses, so their shares, and those of the lowest frequencies, depend on the mesh. The four-phonon rates are sampled at random, so the lifetime and share of a mode that is scattered mostly that way can be far off.", "It would be 105% higher without four-phonon scattering, the same with one isotope of each element, and the same by relaxation times, which treat every collision as resisting the flow. The rise without four-phonon scattering is more than those collisions' share suggests, partly since it rests on modes with little other scattering, which are sampled coarsely. Tunnelling between modes gives 9% of it, or 0.13 W/(m K), which is left out of the shares of the heat above. Our own correction for the longest sound waves, which phono3py's mesh samples poorly, gives 10% of the conductivity. In grains of 100 nm, whose walls scatter every phonon, it is 0.95 W/(m K), or 67% as much. Of the heat in those grains, tunnelling aside, half is carried below 29 cm⁻¹ and nine tenths below 84, and the lowest three branches carry 50%. With the bulk crystal's tunnelling, the conductivity within such a grain is 1.05 W/(m K) along a, 1.05 along b and 0.75 along c. Tunnelling isn't calculated again for the mean values without four-phonon scattering, with one isotope of each element and in grains, but is held at 0.13 W/(m K).", "By the fitted force constants, the lowest optical mode at Γ is 29 cm⁻¹, moving the atoms mostly perpendicular to c, with 53% of its kinetic energy on Cd (36% on Cd2 and 17% on Cd1) and 47% on Te (29% on Te3 and 13% on Te2); and the lowest mode of the waves that double the cell, at the zone-boundary point q = (0, 0, 1), is 17 cm⁻¹, moving the atoms mostly perpendicular to c, with 51% of its kinetic energy on Te (27% on Te3 and 20% on Te1) and 49% on Cd (35% on Cd1 and 14% on Cd2). Under 40 cm⁻¹ the fit can be off by tens of cm⁻¹, and can hide a weak instability.", "At 600 K its phonons are strongly damped. Heat then also shifts their frequencies, which is left out, and can change the value by a third or more.", "Its harmonic spectrum, by frozen waves, leaves it unsettled whether any mode is imaginary."]}, "run_times": {"this_property": ["Drawing of randomly displaced supercells: 1 s on 4 vCPUs (AMD EPYC).", "r²SCAN+rVV10 single point, 132 runs: from 8 s (40 atoms, 4 k-points) to 63 s (50 atoms, 18 k-points) on 16 vCPUs, summing to 35 min.", "r²SCAN DFPT permittivity and Born charges with their ground state (10 atoms, 81 k-points, 200-point k-mesh for the density and further k-points of its own for the field's response): 7.5 min on 4 vCPUs (Intel Xeon 6975P-C).", "phono3py and FourPhonon, phonon Boltzmann transport with three-phonon scattering and randomly sampled four-phonon processes, after a fit of force constants to given forces (10 atoms, 1,014 three-phonon q-points): 4.4 min on 16 vCPUs (AMD EPYC).", "Together these used 11 vCPU-hours."]}}